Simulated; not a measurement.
{"formula": "Sr6Mg7H26", "space_group": "C2/m", "property": "surface energy and band edges", "of": {"face": "(5 1 -2)", "termination": "half a plane of H, with H at 0.18 Å, H at 0.41 Å, half a plane of H at 0.55 Å and 2 H at 0.83 Å beneath it as cut"}, "method": {"name": "r²SCAN on a slab, with HSE06 for the band edges that are marked so", "program": "dft", "known_error": "In our tests on ten faces, ionisation energies were on average 0.4 eV off in HSE06 and 0.8 in r²SCAN, and up to 1.1 and 1.7 too low (MgO), and seven faces' affinities 0.3 and 0.4 eV off on average, and up to 0.9 and 1.2; the surface energy is untested."}, "notes": ["The cut isn't flat, but goes round some atoms.", "The slab is bare and stoichiometric. A learned potential (PET-OMat) chose its cut and starting positions, from which r²SCAN relaxed it, with its middle held. A reconstruction may have been missed.", "The remaining notes are on the crystal's structure and ground state.", "The measured crystal that matches it was made under high pressure, and may be only metastable at normal pressure.", "The gap in r²SCAN is typically 20 to 30% too narrow, by our tests."], "caution": "Some of these results are doubtful; see the notes after them.", "values": {"surface_energy_J_per_m2": 0.53, "ionisation_energy_eV": 5.32, "electron_affinity_eV": 1.82, "ionisation_energy_hse06_eV": 5.64, "electron_affinity_hse06_eV": 1.71, "gap_at_face_eV": 3.49, "tensile_surface_stress_averaged_over_directions_N_per_m": 0.6, "outer_atoms_move_out_from_slab_middle_A": {"H": -0.58}}, "structure": {"cell": {"a": 18.14, "b": 5.618, "c": 11.55, "beta": 128.45}, "sites": [["Sr", "4i", 0.1443, 0, 0.4064], ["Sr", "4i", 0.1598, 0, 0.9018], ["Sr", "4i", 0.3512, 0, 0.8455], ["Mg", "2a", 0, 0, 0], ["Mg", "4h", 0, 0.2441, 0.5], ["Mg", "4i", 0.2783, 0, 0.2901], ["Mg", "4i", 0.4844, 0, 0.2207], ["H", "4i", 0.0931, 0, 0.5771], ["H", "4i", 0.1291, 0, 0.1684], ["H", "4i", 0.3503, 0, 0.0764], ["H", "4i", 0.3849, 0, 0.6708], ["H", "4i", 0.4122, 0, 0.4231], ["H", "8j", 0.0124, 0.2264, 0.6789], ["H", "8j", 0.0263, 0.2535, 0.9162], ["H", "8j", 0.2452, 0.2588, 0.6193], ["H", "8j", 0.2483, 0.2662, 0.8537]], "relaxed_in": "r²SCAN", "starting_structure": "a measured one, of the deuterated compound, from the Crystallography Open Database", "slab": {"atoms": 234, "thickness_A": 18.3, "surface_cell": {"a": 9.66, "b": 16.11, "gamma": 103.6}}}, "ground_state": {"method": "r²SCAN", "program": "dft", "energy_above_hull_meV_per_atom": 3, "magnetic_order": "none"}, "notes_on_the_results": {"notes": ["Relaxing forms new Mg–H bonds of 1.94 Å in place of severed ones.", "It moves H atoms by up to 2.1 Å, so the values are of a face that has rearranged, and may no longer end as it was cut.", "The cut breaks 11.9 Sr–H (2.44 to 2.85 Å) and 7.9 Mg–H (1.87 to 2.14 Å) bonds per nm², besides 5.3 Sr–H (2.89 to 3.07 Å) contacts, for the two new faces together.", "Another cut of this face, which the learned potential puts about as low or lower, wasn't calculated to the end or failed a check."]}, "run_times": {"this_property": ["The learned potential PET-OMat, first guess at the structure, which DFT may not use (39 atoms): 11 s on 4 vCPUs (AMD EPYC).", "The learned potential PET-OMat, screening and relaxations of candidate slabs, 7 runs: from 11 s (at most 128 atoms) to 15 min (at most 128 atoms, 12 faces) on 16 vCPUs (AMD EPYC), summing to 38 min.", "r²SCAN relaxation in a fixed cell, 7 runs (cell with vacuum): from 36 s (78 atoms, 9 k-points, 5 steps) to 1.7 min (234 atoms, 4 k-points, 4 steps) on 16 vCPUs (AMD EPYC), summing to 7.5 min.", "r²SCAN single point, 14 runs: from 6 s (39 atoms, 48 k-points) to 1.8 min (234 atoms, 6 k-points, cell with vacuum) on 16 vCPUs, summing to 9.4 min.", "r²SCAN single point with band energies, 3 runs (cell with vacuum): from 81 s (117 atoms, 16 k-points, bands at 18 k-points) to 3.6 min (234 atoms, 6 k-points, bands at 14 k-points) on 16 vCPUs (AMD EPYC), summing to 8.2 min.", "r²SCAN single point with band energies, 2 runs (39 atoms, bands at 1 k-point): 10 s (16 k-points) and 14 s (24 k-points) on 4 vCPUs (AMD EPYC).", "HSE06 single point with band energies (39 atoms, 16 k-points, bands at 6 k-points): 27 s on 16 vCPUs (AMD EPYC).", "HSE06 single point, 3 runs (cell with vacuum): from 1.7 min (78 atoms, 9 k-points) to 3.0 min (156 atoms, 2 k-points) on 16 vCPUs, summing to 6.5 min.", "Together these used 19 vCPU-hours.", "These runs were for 4 cuts of its faces together."]}}